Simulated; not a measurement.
{"formula": "Li2CO3", "space_group": "C2/c", "property": "relaxed structure and ground state", "method": {"name": "B3LYP", "program": "dft", "in_general": "The crystal is relaxed with density functional theory in a plane-wave PAW code, using B3LYP, a hybrid functional that was fitted to molecules, with a fifth of exact exchange, with spin. DFT starts from a learned potential's guess (PET-MAD or PET-OMat) where that lies near the starting structure, and from the starting structure too where the guess goes far. A few collinear magnetic orders are tried wherever a moment survives, and the relaxation keeps the starting symmetry unless such an order lowers it. All this is at 0 K, for perfectly ordered crystals, without zero-point energy, spin–orbit coupling, a Hubbard U or long-range dispersion forces. Here r²SCAN relaxes each crystal first and searches its magnetic orders. B3LYP then relaxes it again on a coarser k-mesh, and its energy is corrected to the usual mesh by the change that r²SCAN shows between the two. In HSE06, where we tested it, that leaves an error of about 2 meV per atom in an insulator, and up to 20 in a metal. Where both functionals give a crystal no moments and a gap of over 0.15 eV, and r²SCAN shows that the coarser mesh displaces its structure, that is corrected in the same way."}, "structure": {"cell": {"a": 8.308, "b": 4.969, "c": 6.313, "beta": 114.19}, "sites": [["Li", "8f", 0.1983, 0.0522, 0.3392], ["C", "4e", 0, 0.5669, 0.25], ["O", "4e", 0, 0.8225, 0.25], ["O", "8f", 0.1472, 0.4367, 0.3146]], "relaxed_in": "B3LYP", "starting_structure": "a measured one from the Crystallography Open Database", "before_relaxation": {"space_group": "C2/c", "cell": {"a": 8.353, "b": 4.974, "c": 6.189, "beta": 114.68}, "sites": [["Li", "8f", 0.1955, 0.0557, 0.3312], ["C", "4e", 0, 0.5676, 0.25], ["O", "4e", 0, 0.8231, 0.25], ["O", "8f", 0.1468, 0.4366, 0.3136]]}}, "values": {"volume_Å3_per_atom": 9.91, "density_g_per_cm3": 2.06, "formation_energy_eV_per_atom": -2.08, "band_gap_eV": 7.49, "least_direct_gap_eV": 7.65, "magnetic_order": "none"}, "measured": ["Measured at an unlisted temperature: a = 8.353 Å, b = 4.974 Å, c = 6.189 Å and β = 114.68° (Idemoto et al., Journal of Physics and Chemistry of Solids, 1998; COD 9009642). The relaxed volume is 1.8% larger. In the measured cell, the relaxed fractional coordinates put every atom within 0.05 Å of its measured place."], "notes_on_the_results": {"notes": ["Relaxed Li₂CO₃: space group C2/c, 12 atoms in the primitive cell, 9.91 Å³ per atom, 2.06 g/cm³", "Neighbours: Li has 4 O at 1.89 to 2.03 Å [LiO₄ tetrahedron, angles 95 to 116°]. C has 3 O (1 at 1.27 and 2 at 1.29 Å). O1 has 1 C at 1.27 Å and 2 Li at 1.89 Å. O2 has 1 C at 1.29 Å and 3 Li (1 at 1.95, 1 at 1.99 and 1 at 2.03 Å). The shortest Li–Li distance is 2.70 Å.", "Formation energy: −2.080 eV per atom, from bcc Li (space group Im-3m), graphite (space group P6_3/mmc) and O₂ molecules.", "Magnetism: no moments.", "r²SCAN had relaxed the crystal to 9.63 Å³ per atom.", "Band gap (B3LYP): 7.49 eV, indirect, from a point near k = (0, 0.71, 0) to a point near k = (0.29, 0, −0.11). The least direct gap is 7.65 eV, at a point near k = (0.4, 0, −0.2). On this structure r²SCAN's gap is 5.89 eV, and its least direct gap is 6.04 eV. Here k is in the reciprocal axes of the conventional cell."]}, "run_times": {"this_calculation": ["r²SCAN single point, 4 runs (12 atoms): from 2 s (30 k-points) to 10 s (72 k-points, spin-polarised) on 4 vCPUs (AMD EPYC), summing to 25 s.", "r²SCAN relaxation (12 atoms, 72 k-points, 8 steps): 16 s on 4 vCPUs (AMD EPYC).", "B3LYP relaxation (12 atoms, 30 k-points, 7 steps): 72 s on 16 vCPUs (AMD EPYC).", "r²SCAN single point with band energies, 3 runs (12 atoms, 72 k-points): from 4 s (bands at 28 k-points) to 6 s (bands at 139 k-points) on 4 vCPUs (AMD EPYC), summing to 14 s.", "B3LYP single point with band energies (12 atoms, 48 k-points, bands at 3 k-points): 35 s on 16 vCPUs (AMD EPYC).", "Together these used 32 vCPU-minutes."]}}